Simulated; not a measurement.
{"formula": "Ca12Al14O33", "space_group": "I-4", "property": "relaxed structure and ground state", "method": {"name": "BEEF-vdW", "program": "VASP 6.6.1", "in_general": "The crystal is relaxed with density functional theory in VASP, a plane-wave PAW code, using BEEF-vdW, a nonlocal van der Waals functional that was trained on molecules, solids and surfaces, with spin. DFT starts from a learned potential's guess (PET-MAD or PET-OMat) where that lies near the starting structure, and from the starting structure too where the guess goes far. A few collinear magnetic orders are tried wherever a moment survives, and the relaxation keeps the starting symmetry unless such an order lowers it. All this is at 0 K, for perfectly ordered crystals, without zero-point energy, spin–orbit coupling or a Hubbard U. VASP gives the energies, forces and stresses, and our own optimiser moves the atoms and the cell, with the stress corrected for the finite cutoff.", "caveats": ["The real crystal has an extra oxide ion in a sixth of its cages, at random. This is an ordered model of it."]}, "values": {"volume_Å3_per_atom": 15.05, "density_g_per_cm3": 2.59, "formation_energy_eV_per_atom": -3.097, "band_gap_eV": 1.85, "least_direct_gap_eV": 1.85, "magnetic_order": "none"}, "structure": {"cell": {"a": 12.147, "c": 12.04}, "sites": [["Ca", "4e", 0, 0, 0.3232], ["Ca", "4f", 0, 0.5, 0.515], ["Ca", "8g", 0.1108, 0.2467, 0.1228], ["Ca", "8g", 0.136, 0.7539, 0.6234], ["Al", "2a", 0, 0, 0], ["Al", "2c", 0, 0.5, 0.25], ["Al", "8g", 0.0166, 0.7694, 0.8566], ["Al", "8g", 0.0182, 0.7298, 0.3924], ["Al", "8g", 0.1259, 0.2505, 0.6256], ["O", "2b", 0, 0, 0.5], ["O", "8g", 0.0353, 0.1921, 0.7231], ["O", "8g", 0.0374, 0.3081, 0.5249], ["O", "8g", 0.0581, 0.5969, 0.3411], ["O", "8g", 0.0595, 0.8931, 0.921], ["O", "8g", 0.0672, 0.3177, 0.9359], ["O", "8g", 0.069, 0.1948, 0.3071], ["O", "8g", 0.1472, 0.7112, 0.816], ["O", "8g", 0.1534, 0.7797, 0.4271]], "relaxed_in": "BEEF-vdW", "starting_structure": "a calculated one from the Alexandria database", "before_relaxation": {"space_group": "I-4", "cell": {"a": 12.117, "c": 12.015}, "sites": [["Ca", "4e", 0, 0, 0.3227], ["Ca", "4f", 0, 0.5, 0.5141], ["Ca", "8g", 0.1116, 0.2468, 0.1232], ["Ca", "8g", 0.1354, 0.7535, 0.6234], ["Al", "2a", 0, 0, 0], ["Al", "2c", 0, 0.5, 0.25], ["Al", "8g", 0.0167, 0.7694, 0.857], ["Al", "8g", 0.0179, 0.7304, 0.3927], ["Al", "8g", 0.1258, 0.2504, 0.6257], ["O", "2b", 0, 0, 0.5], ["O", "8g", 0.0352, 0.1921, 0.7234], ["O", "8g", 0.037, 0.3082, 0.5253], ["O", "8g", 0.0578, 0.5972, 0.3412], ["O", "8g", 0.0599, 0.8933, 0.9209], ["O", "8g", 0.0672, 0.3179, 0.9366], ["O", "8g", 0.0697, 0.1941, 0.3074], ["O", "8g", 0.1475, 0.7116, 0.8161], ["O", "8g", 0.1533, 0.7797, 0.4272]]}}, "notes_on_the_results": {"notes": ["Relaxed Ca₁₂Al₁₄O₃₃: space group I-4, 59 atoms in the primitive cell, 15.05 Å³ per atom, 2.59 g/cm³", "Neighbours: Ca1 has 5 O (1 at 2.13, 2 at 2.44 and 2 at 2.52 Å) [distorted CaO₅ square pyramid; 2 more O at 3.29 Å]. Ca2, Ca3 and Ca4 have 6 O at 2.33 to 2.58 Å [distorted CaO₆ trigonal prism]. Al1, Al2, Al3, Al4 and Al5 have 4 O at 1.74 to 1.80 Å [AlO₄ tetrahedron, angles 98 to 121°]. O1 has 2 Ca at 2.13 Å (180° apart). O2, O3, O4, O8 and O9 have 2 Al at 1.76 to 1.80 Å (135 to 138° apart) and 2 Ca at 2.38 to 2.58 Å. O5 has 2 Al at 1.76 and 1.77 Å (138° apart) and 1 Ca at 2.33 Å. O6 and O7 have 1 Al at 1.74 to 1.75 Å and 3 Ca at 2.36 to 2.52 Å. The shortest Ca–Al distance is 3.14 Å, Al–Al 3.28 Å and Ca–Ca 3.48 Å.", "Formation energy: −3.097 eV per atom, from fcc Ca (space group Fm-3m), fcc Al (space group Fm-3m) and O₂ molecules.", "Magnetism: no moments survive from a start with parallel spins.", "Band gap (BEEF-vdW): 1.85 eV, direct, at Γ."]}, "run_times": {"this_calculation": ["The learned potential PET-MAD, first guess at the structure, which DFT may not use (59 atoms): 22 s on 4 vCPUs (AMD EPYC).", "VASP, BEEF-vdW single point, 2 runs (59 atoms): 6.2 min (2×2×2 k-mesh, spin-polarised, light settings) and 7.2 min (3×3×3 k-mesh) on 32 vCPUs (AMD EPYC).", "The learned potential PET-OMat, finite-difference Hessian to precondition DFT's relaxation (59 atoms): 20 s on 4 vCPUs (AMD EPYC).", "VASP, BEEF-vdW relaxation (59 atoms, 2×2×2 k-mesh, 4 steps): 15 min on 32 vCPUs (AMD EPYC).", "VASP, BEEF-vdW single point with band energies (59 atoms, 16 k-points, bands at 17 k-points): 16 min on 32 vCPUs (AMD EPYC).", "Together these used 24 vCPU-hours."]}}